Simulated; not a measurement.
{"conductor": "RuAl (CsCl type)", "boundary": "Σ3 (111)[1-10] symmetric tilt boundary", "disorientation_deg": 60.0, "guest": "O as an interstitial", "series": ["The resistance that guests add to the Σ3 (111)[1-10] symmetric tilt boundary of RuAl (CsCl type)", "The resistance that O adds to conductors' grain boundaries"], "method": "Landauer transmission at zero bias between two semi-infinite perfect crystals, from plane-wave PAW DFT in our DFT code, in r²SCAN, PBEsol and LAK (the meta-GGA of Lebeda, Aschebrock and Kümmel), all on one structure. The junction's potential comes from a slab of 56 atoms, with about 15 Å or more of each crystal, k-points that span 38 Å or more, a Gaussian smearing of 0.1 eV and no search for lower electronic states. Each crystal's potential comes from a bulk run of its own. The plane waves fade out smoothly around 540 eV in r²SCAN, 510 eV in PBEsol and 570 eV in LAK. The conductance per area, G, is averaged over the electrons' energies at 300 K, with the atoms at rest, and is summed over 1,481 inequivalent k-points in r²SCAN, which the program refined. With G₁ and G₂ the perfect crystals' ballistic conductances, the specific resistance is 1/G − (1/G₁ + 1/G₂)/2, a formula that takes the arriving electrons' directions to be randomised. 1 fΩ m² is 10⁻¹⁵ Ω m². Those sizes and methods are of the cell with 6.49 guests per nm². The clean boundary has the same cutoffs, in its own repeat.", "structure_found_by": "The clean boundary is flat, ordered and at 0 K. 1,140 trials on interatomic potentials, ranked by the learned potential PET-MAD, proposed its forms, at the crystal's own composition. r²SCAN relaxed the best in a periodic bicrystal, whose boundaries are about 12 Å apart, and this is the lowest that ended soundly, or the simplest that ties with it. It was then set between two perfect crystals at r²SCAN's lattice, which were held at the offset of that bicrystal's grains, and r²SCAN relaxed the 19 Å between them again, in a slab with about 7 Å or more of each. At 1.62 guests per nm², a learned potential proposed the guest's sites, r²SCAN relaxed 5 of them, and the lowest sound one was taken. Each denser cell starts from that site in a smaller repeat, with no new search, so it needn't be the lowest form at its coverage, and whether it would form wasn't calculated. Every cell was relaxed as a bicrystal with guests at one of its two boundaries, whose grains could part and slide, and then between perfect crystals as the clean one was. The guests are an ordered array, and not a random one. The dilute guest had no moment over 0.1 μB, so no cell has spin.", "tests": "On 15 ordered grain boundaries in 11 conductors, 25 Å of each crystal in the slab changed the resistance by at most 0.5%. Relaxing a region about 10 Å thicker around each of those boundaries changed its resistance by at most 2%. As a second code, SIESTA with TBtrans repeated 200 of our smaller ordered boundaries in PBEsol, on the same structures and by the same formula. Of those, 95 had a guest, and 183 were drawn at random. It gave no result on 2 more. Our DFT code's whole resistance differed from SIESTA's by a median 1.3%, and by at most 20%. In seven null tests, in which the guest was the host's own atom in a shaken supercell, the resistance came within 1.5% of the clean boundary's, and our margin for a real change is twice that. Without the refined run, what the guests add in the main method moved by a median 0.2% of the clean boundary's resistance, and by at most 3%, in 51 cells of 19 cases. A null test at copper's coherent twin was then 3.6% off, so without that run the margin is 7% at a boundary that reflects under a tenth.", "lab_check": "We found no usable measurement of what a known amount of an impurity adds to a boundary's resistance. On elemental metals' clean boundaries this method missed its lab check, as in earlier studies, since real polycrystals resisted up to several times as much.", "the_dilute_site": {"about": "In r²SCAN, PBEsol and RPBE, on r²SCAN's structures, scaled to each method's lattice, at a fixed length and at 0 K. A negative energy favours the boundary over the guest's lowest such site in the bulk. In 20 tests, twice the area moved such an energy by about 0.04 eV on average (3 to 6% of the mean size), and by 0.2 eV at most. The lab check above isn't of these energies.", "sort": "an added atom", "distance_from_the_boundary's_plane_A": 0.0}, "by_coverage": [{"guests_per_nm2": 1.62, "guests'_spacing_along_their_rows_and_between_those_A": [8.4, 7.3], "doubts": ["Some of these results are doubtful; see the notes after them."], "results": {"r²SCAN": {"specific_resistance_fOhm_m2": 1.2, "conductance_per_fOhm_m2": 0.5198, "perfect_crystal's_ballistic_conductance_per_fOhm_m2": 1.39, "percent_of_channels_reflected": 62.6, "program's_estimate_of_the_k_sum's_error_in_the_conductance_percent": 0.8}, "PBEsol": {"specific_resistance_fOhm_m2": 1.19, "conductance_per_fOhm_m2": 0.5236, "perfect_crystal's_ballistic_conductance_per_fOhm_m2": 1.38, "percent_of_channels_reflected": 62.2, "program's_estimate_of_the_k_sum's_error_in_the_conductance_percent": 0.7}, "LAK": {"specific_resistance_fOhm_m2": 1.23, "conductance_per_fOhm_m2": 0.511, "perfect_crystal's_ballistic_conductance_per_fOhm_m2": 1.38, "percent_of_channels_reflected": 63.1, "program's_estimate_of_the_k_sum's_error_in_the_conductance_percent": 0.7}}, "clean_boundary's_specific_resistance_fOhm_m2": {"r²SCAN": 1.5, "PBEsol": 1.5, "LAK": 1.53}, "added_resistance_fOhm_m2": {"r²SCAN": -0.3, "PBEsol": -0.31, "LAK": -0.29}, "added_as_percent_of_the_clean": {"r²SCAN": -20, "PBEsol": -21, "LAK": -19}, "agreement": "All 3 methods with a value have it lower the resistance, by 19% to 21%.", "in_r²SCAN": {"guest's_neighbours_within_1.25_times_its_shortest_bonds_A": {"Al": [1.88, 1.99, 1.99], "Ru": [2.33, 2.33]}, "widening_over_the_clean_boundary_A": 0.02, "grains'_slide_from_the_start_A": 0.0, "largest_change_in_a_distance_under_3.5_A_from_the_start_A": 0.01, "guest's_Bader_charge_e": -1.57}, "notes_on_the_results": {"doubts": ["In r²SCAN and PBEsol and LAK this cell or the clean one lacks the second, refined self-consistent run, so their difference is less sure."]}}, {"guests_per_nm2": 3.24, "guests'_spacing_along_their_rows_and_between_those_A": [4.2, 7.3], "doubts": ["Some of these results are doubtful; see the notes after them."], "results": {"r²SCAN": {"specific_resistance_fOhm_m2": 1.16, "conductance_per_fOhm_m2": 0.5307, "perfect_crystal's_ballistic_conductance_per_fOhm_m2": 1.39, "percent_of_channels_reflected": 61.7, "program's_estimate_of_the_k_sum's_error_in_the_conductance_percent": 0.7}, "PBEsol": {"specific_resistance_fOhm_m2": 1.13, "conductance_per_fOhm_m2": 0.5399, "perfect_crystal's_ballistic_conductance_per_fOhm_m2": 1.39, "percent_of_channels_reflected": 61.0, "program's_estimate_of_the_k_sum's_error_in_the_conductance_percent": 0.7}, "LAK": {"specific_resistance_fOhm_m2": 1.2, "conductance_per_fOhm_m2": 0.5201, "perfect_crystal's_ballistic_conductance_per_fOhm_m2": 1.39, "percent_of_channels_reflected": 62.5, "program's_estimate_of_the_k_sum's_error_in_the_conductance_percent": 0.7}}, "clean_boundary's_specific_resistance_fOhm_m2": {"r²SCAN": 1.5, "PBEsol": 1.5, "LAK": 1.53}, "added_resistance_fOhm_m2": {"r²SCAN": -0.34, "PBEsol": -0.37, "LAK": -0.33}, "added_as_percent_of_the_clean": {"r²SCAN": -23, "PBEsol": -24, "LAK": -21}, "agreement": "All 3 methods with a value have it lower the resistance, by 21% to 24%.", "in_r²SCAN": {"guest's_neighbours_within_1.25_times_its_shortest_bonds_A": {"Al": [1.88, 2.02, 2.02], "Ru": [2.28, 2.28]}, "widening_over_the_clean_boundary_A": 0.04, "grains'_slide_from_the_start_A": 0.0, "largest_change_in_a_distance_under_3.5_A_from_the_start_A": 0.12, "guest's_Bader_charge_e": -1.56}, "notes_on_the_results": {"doubts": ["In r²SCAN and PBEsol and LAK this cell or the clean one lacks the second, refined self-consistent run, so their difference is less sure."]}}, {"guests_per_nm2": 6.49, "guests'_spacing_along_their_rows_and_between_those_A": [4.2, 3.7], "doubts": ["Some of these results are doubtful; see the notes after them."], "results": {"r²SCAN": {"specific_resistance_fOhm_m2": 1.85, "conductance_per_fOhm_m2": 0.3888, "perfect_crystal's_ballistic_conductance_per_fOhm_m2": 1.39, "percent_of_channels_reflected": 72.0, "program's_estimate_of_the_k_sum's_error_in_the_conductance_percent": 0.8}, "PBEsol": {"specific_resistance_fOhm_m2": 1.69, "conductance_per_fOhm_m2": 0.4149, "perfect_crystal's_ballistic_conductance_per_fOhm_m2": 1.39, "percent_of_channels_reflected": 70.0, "program's_estimate_of_the_k_sum's_error_in_the_conductance_percent": 0.8}, "LAK": {"specific_resistance_fOhm_m2": 2.04, "conductance_per_fOhm_m2": 0.3629, "perfect_crystal's_ballistic_conductance_per_fOhm_m2": 1.39, "percent_of_channels_reflected": 73.9, "program's_estimate_of_the_k_sum's_error_in_the_conductance_percent": 0.7}}, "clean_boundary's_specific_resistance_fOhm_m2": {"r²SCAN": 1.5, "PBEsol": 1.5, "LAK": 1.53}, "added_resistance_fOhm_m2": {"r²SCAN": 0.35, "PBEsol": 0.19, "LAK": 0.51}, "added_as_percent_of_the_clean": {"r²SCAN": 23, "PBEsol": 13, "LAK": 33}, "agreement": "All 3 methods with a value have it raise the resistance, by 13% to 33%.", "in_r²SCAN": {"guest's_neighbours_within_1.25_times_its_shortest_bonds_A": {"Al": [1.95, 2.06, 2.06, 2.37], "Ru": [2.22, 2.22]}, "widening_over_the_clean_boundary_A": 0.08, "grains'_slide_from_the_start_A": 0.0, "largest_change_in_a_distance_under_3.5_A_from_the_start_A": 0.26, "guest's_Bader_charge_e": -1.54}, "notes_on_the_results": {"doubts": ["The methods differ by more than twofold on what the guest adds, so its size is unsettled.", "In r²SCAN and PBEsol and LAK this cell or the clean one lacks the second, refined self-consistent run, so their difference is less sure."]}}], "the_boundary": {"about": "In r²SCAN, for the clean boundary in the periodic bicrystal. A bond joins unlike atoms within 3.23 Å. An atom is disturbed if its neighbours lie, as a root mean square, over a tenth of the shortest bond from their places in either grain.", "lattice_constants_A": [2.983, 2.983, 2.983], "energy_J_m2": 1.557, "excess_volume_A3_per_A2": 0.43, "repeat's_area_A2": 15.4, "the_boundary's_plane_is": "a mirror", "disturbed_atoms_per_nm2": 32.4, "net_bonds_missing_per_nm2": 13.0, "shortest_distances_A": {"bicrystal": {"Al–Al": 2.92, "Al–Ru": 2.49, "Ru–Ru": 2.32}, "bulk": {"Al–Al": 2.98, "Al–Ru": 2.58, "Ru–Ru": 2.98}}}, "structure_at_6.49_guests_per_nm2": {"guest's_place_among_the_atoms_between_counted_from_0": 11, "repeat_in_the_plane_A": [[4.2186, 0.0, 0.0], [2.1093, 3.6535, 0.0]], "lower_crystal": {"fills_the_heights_below_A": 3.224, "vectors_A": [[-2.1093, 3.6535, 0.0], [-4.2186, 0.0, 0.0], [-2.1093, 1.2178, 1.7223]], "atoms_A": [["Ru", 2.1, 0.014, 6.238], ["Al", 2.1, 0.014, 8.822]]}, "atoms_between_A": [["Al", 2.099, 0.014, 3.645], ["Ru", 2.099, 2.451, 4.518], ["Al", 4.208, 1.231, 5.393], ["Ru", 2.099, 0.016, 6.22], ["Al", 2.099, 2.451, 7.134], ["Ru", 4.209, 1.229, 7.988], ["Al", 2.099, 0.018, 8.724], ["Ru", 2.099, 2.422, 9.846], ["Al", 4.213, 1.182, 10.553], ["Ru", 4.209, 3.61, 11.285], ["Al", 2.154, 2.237, 12.519], ["O", 4.046, 1.773, 12.52], ["Ru", 4.209, 3.611, 13.754], ["Al", 4.213, 1.183, 14.486], ["Ru", 2.099, 2.424, 15.192], ["Al", 2.1, 0.019, 16.315], ["Ru", 4.209, 1.23, 17.051], ["Al", 2.1, 2.453, 17.905], ["Ru", 2.1, 0.017, 18.819], ["Al", 4.21, 1.233, 19.646], ["Ru", 2.1, 2.453, 20.521], ["Al", 2.101, 0.016, 21.393]], "upper_crystal": {"fills_the_heights_above_A": 21.814, "vectors_A": [[2.1093, -3.6535, 0.0], [4.2186, 0.0, 0.0], [2.1093, -1.2178, 1.7223]], "atoms_A": [["Ru", 2.101, 0.016, 18.8], ["Al", 2.101, 0.016, 21.384]]}}, "run_times": ["r²SCAN relaxation between two leads, in our DFT code, 2 runs (37 to 38 atoms): 12 to 228 s each on 16 vCPUs (AMD EPYC, Intel Xeon).", "r²SCAN relaxation of a bicrystal and its third vector, in our DFT code, 2 runs (112 to 113 atoms): 27 to 179 s each on 32 vCPUs (AMD EPYC 9755).", "r²SCAN relaxation between two leads, in our DFT code, 2 runs (75 to 149 atoms): 360 to 489 s each on 32 vCPUs (AMD EPYC 9755, Intel Xeon).", "r²SCAN transmission in our DFT code, 2 runs (111 to 221 atoms): 1,183 to 3,247 s each on 32 vCPUs (AMD EPYC, Intel Xeon).", "PBEsol transmission in our DFT code, 2 runs (111 to 221 atoms): 2,492 to 5,020 s each on 32 vCPUs (AMD EPYC, AMD EPYC 9755).", "LAK transmission in our DFT code (221 atoms): 7,672 s on 32 vCPUs (AMD EPYC 9755).", "r²SCAN transmission in our DFT code, 2 runs (55 to 56 atoms): 168 to 685 s each on 16 vCPUs (AMD EPYC 9R45, Intel Xeon 6975P-C).", "PBEsol transmission in our DFT code, 2 runs (55 to 56 atoms): 91 to 521 s each on 16 vCPUs (AMD EPYC, AMD EPYC 9R45).", "LAK transmission in our DFT code, 2 runs (55 to 56 atoms): 338 to 1,296 s each on 16 vCPUs (Intel Xeon, Intel Xeon 6975P-C).", "r²SCAN relaxation of a bicrystal and its third vector, in our DFT code, 4 runs (28 to 57 atoms): 8 to 167 s each on 16 vCPUs (AMD EPYC, Intel Xeon, Intel Xeon 6975P-C).", "LAK transmission in our DFT code (111 atoms): 90 s on one H100."]}